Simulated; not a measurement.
{"formula": "LaAuGa2Al", "space_group": "Imm2", "property": "electric field gradients and quadrupole couplings", "method": {"name": "r²SCAN", "program": "dft", "known_error": "These runs use's own PAW data, which differ from the ground state's."}, "notes": ["The gradients are for atoms at rest. Vzz is the tensor's principal value of largest size. A coupling is the size of eQVzz/h, for the isotope's tabulated quadrupole moment Q (Stone, IAEA, INDC(NDS)-0833, 2021). A site's number counts its element's sites in the structure's order.", "Spin–orbit coupling is left out, which can move the gradients at and beside Au. In our tests it moved some heavy elements' by next to nothing, and Bi's in Bi₂Se₃ by over half."], "caution": "Some of these results are doubtful; see the notes after them.", "values": {"sites": {"La": {"Vzz_1e21_V_per_m2": 6.95, "asymmetry": 0.08, "isotope": "139La", "quadrupole_coupling_size_MHz": 34.6, "highest_NQR_line_MHz": 7.42}, "Au": {"Vzz_1e21_V_per_m2": -2.84, "asymmetry": 0.05, "Vzz_axis": "along c (towards a neighbouring Ga)", "isotope": "197Au", "quadrupole_coupling_size_MHz": 37.5, "highest_NQR_line_MHz": 18.8}, "Ga1": {"Vzz_1e21_V_per_m2": 1.99, "asymmetry": 0.4, "isotope": "69Ga", "quadrupole_coupling_size_MHz": 8.22, "highest_NQR_line_MHz": 4.22}, "Ga2": {"Vzz_1e21_V_per_m2": 6.05, "asymmetry": 0.66, "isotope": "69Ga", "quadrupole_coupling_size_MHz": 25.0, "highest_NQR_line_MHz": 13.4}, "Al": {"Vzz_1e21_V_per_m2": 2.67, "asymmetry": 0.69, "isotope": "27Al", "quadrupole_coupling_size_MHz": 9.48, "highest_NQR_line_MHz": 2.64}}}, "structure": {"cell": {"a": 4.324, "b": 4.365, "c": 10.877}, "sites": [["La", "2a", 0, 0, 0], ["Au", "2a", 0, 0, 0.36], ["Ga", "2a", 0, 0, 0.5932], ["Ga", "2b", 0, 0.5, 0.2345], ["Al", "2b", 0, 0.5, 0.7382]], "relaxed_in": "r²SCAN", "starting_structure": "a calculated one from the Alexandria database"}, "ground_state": {"method": "r²SCAN", "program": "dft", "energy_above_hull_meV_per_atom": 0, "magnetic_order": "none"}, "notes_on_the_results": {"notes": ["At Au, a coarser mesh of k-points changes the gradient by 12%.", "By Löwdin's projections in the DFT code, Au's d orbitals hold 9.51 electrons, and dxy + dx²−y² − (dxz + dyz)/2 − dz² is 0.00, with z along the axis of Vzz. These counts move charge from anions to cations, so they compare only between sites with like neighbours, and to about 0.03 electron. A positive imbalance makes Vzz more positive, but uneven p orbitals, which aren't counted, often outweigh it.", "The gradient at Au is less sure than the known error says. Those of linear gold(I) were 11 to 38% too small, and those of square-planar gold(III) up to 1.9 mm/s off, most of all where the measured one is near zero.", "At La, Ga1, Ga2 and Al, a coarser mesh of k-points may change the gradient by up to a quarter, or by 0.04 × 10²¹ V/m² where it is small."]}, "run_times": {"this_property": ["r²SCAN single point with electric field gradients (5 atoms, 3,840 k-points): 1.8 min on 4 vCPUs (Intel Xeon).", "r²SCAN single point with electric field gradients on a coarser k-mesh as a check (5 atoms, 1,944 k-points): 68 s on 4 vCPUs (Intel Xeon).", "r²SCAN single point (5 atoms, 864 k-points): 24 s on 4 vCPUs (AMD EPYC).", "Together these used 13 vCPU-minutes."]}}